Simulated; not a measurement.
{"formula": "FeGa2Se4", "space_group": "P-42m", "property": "effective masses", "method": {"name": "r²SCAN without spin–orbit coupling or phonons, as the bare bands' conductivity masses, averaged over each edge's carriers at 300 K", "program": "The DFT code and BoltzTraP2 26.3.1", "known_error": "We have no test on magnets, whose masses depend strongly on the functional."}, "notes": ["A carrier's mass is the harmonic mean over directions.", "The distance to the next band is the least at one k-point, among the states within 0.1 eV of the edge.", "The masses are averaged over magnetic domains.", "The moments are held in their order, which a real crystal may have lost at 300 K. Another order, even of nearly the same energy, can halve or double a heavy mass.", "The remaining notes are on the crystal's structure and ground state.", "r²SCAN can choose the wrong magnetic order, or give one to a crystal that really has none."], "caution": "Some of these results are doubtful; see the notes after them.", "structure": {"cell": {"a": 5.442, "c": 5.73}, "sites": [["Fe", "1a", 0, 0, 0], ["Ga", "2f", 0.5, 0, 0.5], ["Se", "4n", 0.2619, 0.2619, 0.2418]], "relaxed_in": "r²SCAN", "starting_structure": "a calculated one from the Materials Project"}, "values": {"electron_mass_mₑ": 0.47, "electron_masses_by_direction_mₑ": {"in the ab plane": 0.54, "along c": 0.37}, "electron_density_of_states_mass_mₑ": 0.41, "effective_density_of_conduction_states_at_300_K_per_cm3": 6.6e+18, "distance_to_the_next_conduction_band_of_its_spin_eV": 0.47, "hole_mass_mₑ": 2.4, "hole_masses_by_direction_mₑ": {"in the ab plane": 2.2, "along c": 3.0}, "hole_density_of_states_mass_mₑ": 2.1, "effective_density_of_valence_states_at_300_K_per_cm3": 7.9e+19, "distance_to_the_next_valence_band_of_its_spin_eV": 0.76}, "ground_state": {"method": "r²SCAN", "program": "dft", "energy_above_hull_meV_per_atom": 3, "magnetic_order": "antiferromagnetic"}, "notes_on_the_results": {"notes": ["HSE06 puts a band edge in another valley, so the masses may differ from these.", "The gap of these bands, 0.61 eV, is well under HSE06's, 2.09, but HSE06 can overstate the gaps of such compounds, so either may be the nearer.", "The magnetic cell is twice as large as the crystal's primitive cell. That folds the bands, so the next band can be the same one, brought from another wavevector.", "The remaining notes are on the crystal's structure and ground state.", "Without a U, the gap in r²SCAN of a compound with moments on an open d shell can be several times too narrow."]}, "run_times": {"this_property": ["r²SCAN single point with band energies, 6 runs (14 atoms, 128 k-points, spin-polarised): from 35 s (bands at 23 k-points) to 2.2 min (bands at 320 k-points) on 16 vCPUs, summing to 8.8 min.", "BoltzTraP2, band interpolation and Boltzmann transport (14 atoms, 8 bands, 229 irreducible k-points): 14 s on 4 vCPUs (AMD EPYC).", "Together these used 2.4 vCPU-hours."]}}